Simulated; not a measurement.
{"formula": "Y3PdCu2Al3", "space_group": "P-62m", "property": "Bader charges", "method": {"name": "r²SCAN, with Bader's analysis of the density", "program": "our DFT code", "known_error": "In our tests on over 100 crystals, our DFT code's and VASP's mean charges of an element differed by 0.01 e in the median, and by about 0.3 e at most, in perchlorates, where our DFT code's match a calculation with all the electrons."}, "notes": ["A Bader charge is not an oxidation state: in a salt it's usually smaller, and in an alloy it also counts how the atoms share the space.", "Our own script averages the atoms' charges, and gives any maximum of the density on a bond between two like atoms of a non-metal or metalloid to those atoms.", "Electrons between the atoms, as in an electride, count as an atom's unless the density has a maximum there."], "values": {"mean_charges_e": {"Y": 1.59, "Pd": -2.99, "Cu": -1.63, "Al": 0.49}, "mean_basin_volumes_Å3": {"Y": 16.1, "Pd": 30.6, "Cu": 24.2, "Al": 15.9}}, "structure": {"cell": {"a": 7.02, "c": 4.097}, "sites": [["Y", "3f", 0.4179, 0, 0], ["Pd", "1a", 0, 0, 0], ["Cu", "2d", "1/3", "2/3", 0.5], ["Al", "3g", 0.7635, 0, 0.5]], "relaxed_in": "r²SCAN", "starting_structure": "a calculated one from the Open Quantum Materials Database"}, "ground_state": {"method": "r²SCAN", "program": "our DFT code", "energy_above_hull_meV_per_atom": 21, "magnetic_order": "none"}, "run_times": {"this_property": ["Our DFT code, r²SCAN single point with Bader charges (9 atoms, 588 k-points): 30 s on 4 vCPUs (AMD EPYC)."]}}